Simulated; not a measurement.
{"formula": "AuAsS", "space_group": "Pca2_1", "property": "Seebeck coefficient against doping and temperature", "of": {"carriers": "electrons"}, "method": {"name": "Boltzmann equation at a constant relaxation time, on HSE06's bands with spin–orbit coupling, as our own script fitted them to its levels and r²SCAN's", "program": "The DFT code and BoltzTraP2 26.3.1", "known_error": "In our tests on 16 doped crystals with gaps under 1 eV in r²SCAN, it missed 66 measured coefficients by 20 μV/K in the median, and nine in ten by under 70."}, "notes": ["BoltzTraP2 interpolated the bands from 430 k-points that symmetry leaves distinct, and misses further points near the edges by about 3 meV.", "Each mass is that of one parabolic band with as many electrons and the same conductivity or Seebeck coefficient. Those are of the electrons alone, and count the undoped crystal's own among them.", "The values without an axis are for grains of all orientations side by side.", "While one sign of carrier conducts, the coefficient depends on how the relaxation time changes with energy, and not on its length. The second set of values has scattering in proportion to the density of states, which in doped crystals missed measurements by more, nearly always falling short, and sometimes had the wrong sign.", "Doping only moves the Fermi level in the static crystal's bands, which is crude at 10²¹ per cm³. Phonon drag and polarons are left out, and whether the crystal can be so doped or so heated isn't calculated."], "caution": "Some of these results are doubtful; see the notes after them.", "values": {"net_doping_per_cm3": [1e+18, 1e+19, 1e+20, 1e+21], "seebeck_coefficient_microvolt_per_K": {"300 K": [-431, -238, -90, -34], "600 K": [-538, -343, -171, -67], "900 K": [-347, -411, -233, -98]}, "seebeck_coefficient_with_scattering_by_density_of_states_microvolt_per_K": {"300 K": [-376, -185, -38, 1], "600 K": [-463, -268, -93, -4], "900 K": [-414, -324, -142, -16]}, "seebeck_coefficient_by_axis_microvolt_per_K": {"a": {"300 K": [-430, -237, -88, -2], "600 K": [-525, -331, -153, -22], "900 K": [0, -372, -201, -68]}, "b": {"300 K": [-441, -250, -108, -45], "600 K": [-566, -371, -198, -82], "900 K": [-515, -446, -262, -112]}, "c": {"300 K": [-425, -231, -78, -31], "600 K": [-524, -329, -157, -61], "900 K": [-423, -397, -218, -89]}}, "conductivity_over_relaxation_time_1e18_per_ohm_m_s": {"300 K": [0.073, 0.72, 6.1, 42], "600 K": [0.062, 0.62, 5.6, 39], "900 K": [0.087, 0.53, 4.9, 36]}, "conductivity_over_relaxation_time_by_axis_1e18_per_ohm_m_s": {"a": {"300 K": [0.044, 0.44, 3.7, 14], "600 K": [0.037, 0.36, 3.2, 13], "900 K": [0.066, 0.28, 2.5, 12]}, "b": {"300 K": [0.061, 0.61, 6.0, 63], "600 K": [0.061, 0.61, 6.0, 59], "900 K": [0.087, 0.6, 5.9, 54]}, "c": {"300 K": [0.11, 1.1, 8.7, 49], "600 K": [0.09, 0.88, 7.5, 45], "900 K": [0.11, 0.71, 6.3, 41]}}, "undoped_seebeck_coefficient_microvolt_per_K": {"600 K": -79, "900 K": -35}, "undoped_seebeck_coefficient_with_scattering_by_density_of_states_microvolt_per_K": {"600 K": -485, "900 K": -288}, "undoped_seebeck_coefficient_by_axis_microvolt_per_K": {"a": {"600 K": 405, "900 K": 363}, "b": {"600 K": -422, "900 K": -349}, "c": {"600 K": -305, "900 K": -201}}, "undoped_conductivity_over_relaxation_time_1e18_per_ohm_m_s": {"600 K": 0.0024, "900 K": 0.067}, "undoped_conductivity_over_relaxation_time_by_axis_1e18_per_ohm_m_s": {"a": {"600 K": 0.0026, "900 K": 0.073}, "b": {"600 K": 0.0018, "900 K": 0.054}, "c": {"600 K": 0.0029, "900 K": 0.073}}, "undoped_carriers_of_each_sign_per_cm3": {"600 K": 2.2e+16, "900 K": 6.9e+17}, "fermi_level_above_the_conduction_band_bottom_eV": {"300 K": [-0.07, 0.0, 0.11, 0.35], "600 K": [-0.19, -0.07, 0.08, 0.34], "900 K": [-0.33, -0.17, 0.03, 0.31]}, "conductivity_mass_in_electron_masses": {"300 K": [0.38, 0.39, 0.46, 0.67], "600 K": [0.45, 0.46, 0.51, 0.72], "900 K": [0.53, 0.54, 0.57, 0.79]}, "seebeck_mass_in_electron_masses": {"300 K": [0.61, 0.61, 0.68, 1.1], "600 K": [0.71, 0.72, 0.8, 1.2], "900 K": [0.84, 0.85, 0.91, 1.2]}, "highest_power_factor_over_relaxation_time_1e10_W_per_m_K2_s": {"300 K": 6.4, "600 K": 20, "900 K": 37}, "doping_at_that_power_factor_per_cm3": {"300 K": 5e+20, "600 K": 5e+20, "900 K": 6e+20}, "seebeck_coefficient_at_that_power_factor_microvolt_per_K": {"300 K": -50, "600 K": -95, "900 K": -127}, "with_a_coefficient_of_at_least_100_microvolt_per_K": {"highest_power_factor_over_relaxation_time_1e10_W_per_m_K2_s": {"300 K": 5.1, "600 K": 20}, "doping_at_that_power_factor_per_cm3": {"300 K": 4e+19, "600 K": 4e+20}, "seebeck_coefficient_at_that_power_factor_microvolt_per_K": {"300 K": -135, "600 K": -101}}, "gap_of_these_bands_eV": 0.84}, "structure": {"cell": {"a": 7.948, "b": 5.825, "c": 5.666}, "sites": [["Au", "4a", 0.0016, 0.2494, 0], ["As", "4a", 0.0988, 0.1393, 0.4011], ["S", "4a", 0.0871, 0.6406, 0.1033]], "relaxed_in": "r²SCAN+rVV10", "starting_structure": "a calculated one from the Alexandria database"}, "ground_state": {"method": "r²SCAN+rVV10", "program": "dft", "energy_above_hull_meV_per_atom": 5, "magnetic_order": "none"}, "notes_on_the_results": {"notes": ["The bands are r²SCAN's, corrected by a fit to HSE06's own levels at 38 k-points. Near the edges the fit misses a point that is left out of it by about 4 meV, on average.", "The bands have a gap of 0.84 eV, against a gap of 0.53 eV in r²SCAN with spin–orbit coupling. HSE06 was made self-consistent on a thin k-mesh, which can widen a narrow gap by about 0.05 eV.", "Within 0.3 eV of their bottom, the conduction bands have minima at a point near k = (0, 0.45, 0.32) (2 valleys), at a point near k = (0, 0.5, 0.39) (2 valleys, 0.21 eV higher) and at the zone-boundary point k = (0, 0.5, 0.5) (one valley, in one spin–orbit branch, 0.26 eV higher). Here k is in the reciprocal axes of the conventional cell. Valleys with a barrier of under 15 meV between them count as one. Where the coupling parts the spins, a valley that is named for a point may lie beside it.", "The undoped crystal's own electrons and holes change the coefficient by 10 μV/K or more up to 10¹⁸ per cm³ at 900 K, and the second set's often at heavier doping and lower temperature too. Those values hang on the gap, and on giving electrons and holes the same relaxation time.", "The undoped values hang on the gap, and the coefficient above all on the assumption that electrons and holes have the same relaxation time. At 600 K they hold only for a perfect crystal, since a real one's defects can outnumber so few carriers. At 300 K the gap is too wide for the sums to give them.", "The highest power factor is sought among the dopings of 10¹⁷ to 10²¹ per cm³ that give the coefficient the carriers' own sign, and leave the Fermi level within 0.5 eV of the gap. At 300 and 600 K its coefficient is under 100 μV/K in size, so the carriers' own conduction of heat would leave a poor thermoelectric.", "The remaining notes are on the crystal's structure and ground state.", "At its size, the gap in r²SCAN+rVV10 is typically 20 to 40% too narrow, by our tests, and can be under half the real one."]}, "run_times": {"this_property": ["r²SCAN single point, 2 runs (12 atoms): 13 s (36 k-points) and 23 s (150 k-points) on 4 vCPUs (AMD EPYC).", "r²SCAN single point with band energies (12 atoms, 96 k-points, bands at 116 k-points): 12 s on 16 vCPUs (AMD EPYC).", "r²SCAN single point with band energies, 5 runs (12 atoms, 96 k-points): from 18 s (bands at 10 k-points) to 25 s (bands at 22 k-points) on 4 vCPUs (AMD EPYC), summing to 99 s.", "r²SCAN+SOC single point with band energies, 9 runs (12 atoms, 72 k-points): from 19 s (bands at 7 k-points) to 54 s (bands at 84 k-points) on 16 vCPUs (AMD EPYC), summing to 5.4 min.", "Gaussian-process model of a hybrid's correction to the bands, 3 runs: 2 s each on 4 vCPUs (AMD EPYC), summing to 6 s.", "HSE06+SOC single point with band energies, 4 runs (12 atoms, 3×3×3 k-mesh, light settings): from 92 s (bands at 9 k-points) to 2.0 min (bands at 6 k-points) on 32 vCPUs (AMD EPYC), summing to 6.7 min.", "BoltzTraP2, band interpolation and Boltzmann transport (12 atoms, 16 bands, 430 irreducible k-points): 6 s on 4 vCPUs (AMD EPYC).", "BoltzTraP2, band interpolation and search for valleys (12 atoms, 16 bands, 430 irreducible k-points): 3 s on 4 vCPUs (AMD EPYC).", "Together these used 5.2 vCPU-hours."]}}